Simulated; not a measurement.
{"formula": "C5H10ErNO8", "space_group": "P2_1", "property": "band gap under pressure", "method": {"name": "r²SCAN+rVV10, from cells of slightly less and more volume with the shape and atoms relaxed, at 0 K", "program": "our DFT code", "known_error": "In our tests of r²SCAN on nine mostly stiff crystals without moments, the gap's dE/d ln V was on average 1.0 eV from the measured one and its dE/dP 7 meV per GPa, though a soft crystal's error per GPa can be many times that; none of those tests used our PAW files with 4f in the core."}, "notes": ["With 4f held in the core, the band edges are those of the other electrons, and the real crystal may have a 4f level between them.", "The remaining notes are on the crystal's structure and ground state.", "Er is calculated as trivalent, with its 4f electrons held in the core, so their moment and levels are left out. Its PAW file is pslibrary's, regenerated with an added f projector that was set by agreement with VASP.", "The gap in r²SCAN+rVV10 is usually too narrow, but the 4f levels that are left out, above all Pr's and Tb's, can really lie inside a wide gap, and make the real one narrower still."], "structure": {"cell": {"a": 6.555, "b": 7.526, "c": 9.041, "beta": 100.54}, "sites": [["N", "2a", 0.158, -0.0062, 0.1934], ["H", "2a", 0.0654, 0.3958, 0.9852], ["H", "2a", 0.0907, 0.625, 0.9425], ["H", "2a", 0.0625, 0.7916, 0.433], ["H", "2a", 0.1638, 0.4581, 0.8221], ["H", "2a", 0.1582, 0.0558, 0.2967], ["H", "2a", 0.1718, 0.4011, 0.2697], ["H", "2a", 0.2112, 0.8646, 0.2153], ["H", "2a", 0.2574, 0.0578, 0.1348], ["H", "2a", 0.4186, 0.5914, 0.6051], ["H", "2a", 0.3963, 0.8201, 0.0324], ["Er", "2a", 0.3392, 0.0402, 0.7062], ["C", "2a", 0.0279, 0.7343, 0.5371], ["C", "2a", 0.056, 0.4932, 0.8955], ["C", "2a", 0.1511, 0.5437, 0.2457], ["C", "2a", 0.433, 0.4478, 0.5848], ["C", "2a", 0.4957, 0.2526, 0.0285], ["O", "2a", 0.0282, 0.1079, 0.7759], ["O", "2a", 0.112, 0.1164, 0.4756], ["O", "2a", 0.1279, 0.7892, 0.6597], ["O", "2a", 0.311, 0.6347, 0.2407], ["O", "2a", 0.3609, 0.3438, 0.6711], ["O", "2a", 0.3887, 0.1279, 0.9618], ["O", "2a", 0.4777, 0.9006, 0.5209], ["O", "2a", 0.4854, 0.3047, 0.1587]], "relaxed_in": "r²SCAN+rVV10", "starting_structure": "a measured one from the Crystallography Open Database"}, "values": {"gap_slope_with_pressure_meV_per_GPa": -69.1, "gap_slope_with_log_volume_eV": 2.94, "least_direct_gap_slope_with_log_volume_eV": 3.05, "hydrostatic_bulk_modulus_GPa": 42.5}, "ground_state": {"method": "r²SCAN+rVV10", "program": "our DFT code", "energy_above_hull_meV_per_atom": 120, "band_gap_eV": 5.07, "magnetic_order_without_4f_moments": "none"}, "notes_on_the_results": {"notes": ["With 2% less and more volume (steps of 0.02 in ln V), and the shape and atoms relaxed, the pressure changes by +0.90 and −0.80 GPa, which is a bulk modulus of 42.5 GPa. Each 1% of volume changes a by 0.19%, b by 0.43% and c by 0.35%, and the angles too.", "The r²SCAN+rVV10 gap changes by −61 meV when squeezed and by +56 meV when stretched, so dE/d ln V is 2.94 eV and dE/dP is −69.1 meV per GPa.", "The least direct gap changes by −63 meV when squeezed and by +59 meV when stretched, so its dE/d ln V is 3.05 eV and its dE/dP is −71.7 meV per GPa."]}, "run_times": {"this_property": ["Our DFT code, r²SCAN+rVV10 relaxation in a fixed cell, 9 runs (50 atoms, 90 k-points): from 34 s (1 step) to 2.0 min (9 steps) on 16 vCPUs (AMD EPYC), summing to 13 min.", "Our DFT code, r²SCAN+rVV10 single point with band energies, 3 runs (50 atoms, 24 k-points, bands at 31 k-points): 9 to 14 s each on 16 vCPUs (AMD EPYC), summing to 37 s.", "Together these used 3.6 vCPU-hours."]}}